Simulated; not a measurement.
{"formula": "Sc2Hf3ZrN6", "space_group": "C2/m", "property": "electric field gradients and quadrupole couplings", "method": {"name": "r²SCAN", "program": "dft", "known_error": "In our tests on 74 crystals, 83 quadrupole couplings of various elements lay typically 10% from the measured ones, and within 25% four times in five, though small ones can be far off."}, "notes": ["The gradients are for atoms at rest. Vzz is the tensor's principal value of largest size. A coupling is the size of eQVzz/h, for the isotope's tabulated quadrupole moment Q (Stone, IAEA, INDC(NDS)-0833, 2021). A site's number counts its element's sites in the structure's order.", "Spin–orbit coupling is left out, which can move the gradients at and beside Hf. In our tests it moved some heavy elements' by next to nothing, and Bi's in Bi₂Se₃ by over half."], "caution": "Some of these results are doubtful; see the notes after them.", "structure": {"cell": {"a": 5.541, "b": 9.604, "c": 5.54, "beta": 109.48}, "sites": [["Sc", "4g", 0, 0.1672, 0], ["Hf", "2c", 0, 0, 0.5], ["Hf", "4h", 0, 0.3316, 0.5], ["Zr", "2b", 0, 0.5, 0], ["N", "4i", 0.2494, 0, 0.2568], ["N", "8j", 0.247, 0.1683, 0.7456]], "relaxed_in": "r²SCAN", "starting_structure": "a calculated one from the Alexandria database"}, "values": {"sites": {"Sc": {"Vzz_1e21_V_per_m2": -0.14, "asymmetry": 0.76, "Vzz_axis": "at 27° to its shortest bond (to N)", "isotope": "45Sc", "quadrupole_coupling_size_MHz": 0.762, "highest_NQR_line_MHz": 0.153}, "Hf1": {"Vzz_1e21_V_per_m2": -3.23, "asymmetry": 0.79, "isotope": "177Hf", "quadrupole_coupling_size_MHz": 263, "highest_NQR_line_MHz": 52.5}, "Hf2": {"Vzz_1e21_V_per_m2": 1.75, "asymmetry": 0.25, "isotope": "177Hf", "quadrupole_coupling_size_MHz": 142, "highest_NQR_line_MHz": 30.3}, "Zr": {"Vzz_1e21_V_per_m2": 0.3, "asymmetry": 0.98, "isotope": "91Zr", "quadrupole_coupling_size_MHz": 1.28, "highest_NQR_line_MHz": 0.34}, "N1": {"Vzz_1e21_V_per_m2": 0.19, "asymmetry": 0.99, "isotope": "14N", "quadrupole_coupling_size_MHz": 0.094, "highest_NQR_line_MHz": 0.094}, "N2": {"Vzz_1e21_V_per_m2": -0.17, "asymmetry": 0.38, "isotope": "14N", "quadrupole_coupling_size_MHz": 0.083, "highest_NQR_line_MHz": 0.07}}}, "ground_state": {"method": "r²SCAN", "program": "dft", "energy_above_hull_meV_per_atom": 13, "magnetic_order": "none"}, "notes_on_the_results": {"notes": ["At Sc, a coarser mesh of k-points changes the gradient by 6%.", "At Hf1, Hf2, Zr, N1 and N2, a coarser mesh of k-points may change the gradient by up to a quarter, or by 0.04 × 10²¹ V/m² where it is small.", "Where the asymmetry is near 1, Vzz's sign and axis say little."]}, "run_times": {"this_property": ["r²SCAN single point with electric field gradients, 2 runs (12 atoms): 18 s (9×9×9 k-mesh) and 27 s (1,584 k-points) on 16 vCPUs (AMD EPYC)."]}}